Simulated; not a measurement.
{"formula": "P4S3", "space_group": "Pnma", "property": "relaxed structure and ground state", "method": {"name": "LDA", "program": "dft", "in_general": "The crystal is relaxed with density functional theory in a plane-wave PAW code, using LDA, the local density approximation, with spin. DFT starts from a learned potential's guess (PET-MAD or PET-OMat) where that lies near the starting structure, and from the starting structure too where the guess goes far. A few collinear magnetic orders are tried wherever a moment survives, and the relaxation keeps the starting symmetry unless such an order lowers it. All this is at 0 K, for perfectly ordered crystals, without zero-point energy, spin–orbit coupling, a Hubbard U or long-range dispersion forces.", "caveats": ["Its PAW files were made for PBE, and in tests two programs' LDA formation energies typically differed by 0.01 eV per atom, and by 0.02 in oxides."]}, "values": {"volume_Å3_per_atom": 21.83, "density_g_per_cm3": 2.39, "formation_energy_eV_per_atom": -0.116, "band_gap_eV": 2.05, "least_direct_gap_eV": 2.06, "magnetic_order": "none"}, "structure": {"cell": {"a": 9.999, "b": 9.224, "c": 13.254}, "sites": [["P", "4c", 0.0145, 0.25, 0.0035], ["P", "4c", 0.0813, 0.25, 0.2476], ["P", "4c", 0.2208, 0.25, 0.6828], ["P", "4c", 0.4625, 0.25, 0.9726], ["P", "8d", 0.049, 0.1291, 0.7515], ["P", "8d", 0.2408, 0.1283, 0.1636], ["S", "4c", 0.1728, 0.25, 0.5289], ["S", "4c", 0.4213, 0.25, 0.3535], ["S", "8d", 0.0705, 0.5757, 0.3721], ["S", "8d", 0.1494, 0.077, 0.0268]], "relaxed_in": "LDA", "starting_structure": "a calculated one from the Materials Project", "before_relaxation": {"space_group": "Pnma", "cell": {"a": 10.702, "b": 9.864, "c": 14.258}, "sites": [["P", "4c", 0.0228, 0.25, 0.0097], ["P", "4c", 0.0797, 0.25, 0.2358], ["P", "4c", 0.208, 0.25, 0.6789], ["P", "4c", 0.4683, 0.25, 0.965], ["P", "8d", 0.048, 0.137, 0.7428], ["P", "8d", 0.2301, 0.1366, 0.16], ["S", "4c", 0.1651, 0.25, 0.5357], ["S", "4c", 0.4315, 0.25, 0.3595], ["S", "8d", 0.0634, 0.5868, 0.3724], ["S", "8d", 0.1475, 0.0875, 0.0318]]}}, "notes_on_the_results": {"notes": ["Relaxed P₄S₃: space group Pnma, 56 atoms in the primitive cell, 21.83 Å³ per atom, 2.39 g/cm³", "Neighbours: P1 and P4 have 3 S at 2.10 to 2.11 Å. P2, P3, P5 and P6 have 1 S at 2.09 to 2.10 Å and 2 P at 2.23 to 2.25 Å. S1, S2, S3 and S4 have 2 P at 2.09 to 2.11 Å (103 to 104° apart).", "The strongest bonds, judged by their lengths, form separate P₄S₃ groups, and the shortest contact between those is P–S at 3.29 Å.", "DFT ends in this structure both from the starting structure and from a learned potential's guess.", "Formation energy: −0.116 eV per atom, from black P (space group Cmce; measured enthalpies usually start from red P or else from white P, which lies higher) and orthorhombic S₈ (space group Fddd).", "Magnetism: no moments survive from a start with parallel spins.", "Band gap (LDA): 2.05 eV, indirect, from the zone-boundary point k = (0, 0.5, 0) to a point near k = (0, 0.33, 0). At their nearest, the two edges' k-points lie 0.11 Å⁻¹ apart. The least direct gap is 2.06 eV, at a point near k = (0, 0.39, 0). Here k is in the reciprocal axes of the conventional cell."]}, "run_times": {"this_calculation": ["The learned potential PET-MAD, first guess at the structure, which DFT may not use (56 atoms): 13 s on 4 vCPUs (Intel Xeon).", "LDA single point, 2 runs (56 atoms, 8 k-points, spin-polarised): 13 to 16 s each on 16 vCPUs (AMD EPYC).", "LDA relaxation, 5 runs (56 atoms): from 13 s (8 k-points, 2 steps) to 26 s (8 k-points, 11 steps) on 16 vCPUs (AMD EPYC), summing to 81 s.", "LDA single point with band energies, 3 runs (56 atoms, 8 k-points): from 14 s (bands at 14 k-points) to 28 s (bands at 47 k-points) on 16 vCPUs, summing to 60 s.", "Together these used 46 vCPU-minutes."]}}